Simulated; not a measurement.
{"formula": "K2BiInI6", "space_group": "R3", "property": "lattice thermal conductivity", "of": {"temperature_K": 300}, "method": {"name": "the phonons' Boltzmann equation with three-phonon, four-phonon and isotope scattering, and wave-like tunnelling between branches, on forces from r²SCAN+rVV10", "program": "The DFT code, phono3py 4.13 and FourPhonon 1.3, with our own scripts for the force constants", "known_error": "In our tests near 300 K, some in PBEsol, crystals that were too anharmonic for this method or had imaginary modes came out at 0.3 to 4 times the measured value."}, "notes": ["The crystal is taken as perfectly ordered, and any mixing of its elements on one kind of site, as in a solid solution, would usually lower the conductivity, and greatly if their masses differ widely.", "An element's sites are numbered in the order in which the structure lists them.", "Wavevectors q are in the reciprocal axes of the conventional cell.", "The vibrations are calculated without spin–orbit coupling, which can shift them with such heavy atoms.", "The remaining notes are on the crystal's structure and ground state.", "The ground state's two gaps alone don't show whether spin–orbit coupling has inverted the bands.", "Without spin–orbit coupling, the gap in r²SCAN+rVV10 of a compound of Pb, Bi or Po can be far wider than the real one, as it is in PbTe and Bi₂Te₃.", "With spin–orbit coupling a gap in r²SCAN+rVV10 is usually too narrow, unless the bands are inverted, so it needn't be nearer the real one than the gap without."], "caution": "Some of these results are doubtful; see the notes after them.", "values": {"conductivity_W_per_m_K": null}, "structure": {"cell": {"a": 8.529, "c": 21.701}, "sites": [["K", "3a", 0, 0, 0], ["K", "3a", 0, 0, 0.4898], ["Bi", "3a", 0, 0, 0.6971], ["In", "3a", 0, 0, 0.2023], ["I", "9b", 0.0096, 0.3979, 0.443], ["I", "9b", 0.0633, 0.7045, 0.2781]], "relaxed_in": "r²SCAN+rVV10", "starting_structure": "a calculated one from the Alexandria database"}, "ground_state": {"method": "r²SCAN+rVV10", "program": "dft", "energy_above_hull_meV_per_atom": 54, "magnetic_order": "none"}, "notes_on_the_results": {"notes": ["The conductivity isn't settled, since in displacements as large as thermal motion's at 300 K the cubic forces are 33.9% of the harmonic ones, and we trust force constants of the lattice at rest only up to 30%. The fitted force constants give no imaginary phonon.", "Its phonons' widths are on average 21.9% of their frequencies, counting none as over 100%, where we trust this perturbation theory only up to 8%. The solution itself came to 0.22 W/(m K), as a mean over directions. That and the figures below may be far off, and count as no values. In our tests, crystals that were too anharmonic mostly came out at 0.4 to 0.9 times their measured conductivities, but CuI at 4 times. The force constants were fitted to the forces in 142 randomly displaced supercells, with Born charges found by perturbation theory with r²SCAN.", "By direction, the solution came to 0.22 W/(m K) in the plane of a and b, and 0.21 along c.", "The heat capacity is 0.90 MJ/(m³ K). In displacements as large as classical thermal motion's, the cubic forces are 34% of the harmonic ones. The strongest bonds set that figure, which says little of a loosely held atom. Over all the modes, most of which carry little heat, the phonons' widths are on average 21.9% of their frequencies. Four-phonon collisions make 27% of the scattering of those that carry the heat.", "Half of the heat is carried by phonons below 15 cm⁻¹, and nine tenths below 75, in a spectrum that reaches 135. Half is carried by free paths of over 0.76 nm, in modes that hold 2.9% of the heat capacity. Half is carried by phonons that are faster than 0.79 km/s, and half by those that live longer than 1.2 ps. These medians follow whichever modes still carry the heat, so more scattering can raise them.", "By frequency, in steps of 20 cm⁻¹ from zero, the shares of the heat are 55, 16, 17, 2, 2 and 3%, with 4% above 120. By branch, counted from the lowest at each wavevector, the first 6 carry 17, 22, 16, 3, 2 and 4%, and the other 24 together 35%.", "These are the 8 modes with the largest shares of the heat on this mesh of 1,089 wavevectors, each with its number of equivalent wavevectors, its frequency, speed and lifetime, and their joint share: branch 3 at q = (1/11, 0, 0), ×6, 9 cm⁻¹, 2.2 km/s, 9.0 ps, 6.5%; branch 1 at q = (1/11, 0, 0), ×6, 4 cm⁻¹, 1.1 km/s, 26 ps, 4.4%; branch 2 at q = (1/11, 0, 0), ×6, 5 cm⁻¹, 1.3 km/s, 16 ps, 4.2%; branch 2 at q = (0, 1/11, 1/3), ×6, 6 cm⁻¹, 1.1 km/s, 15 ps, 2.6%; branch 3 at q = (0, 0, 1/3), ×2, 10 cm⁻¹, 1.7 km/s, 11 ps, 2.4%; branch 1 at q = (0, 1/11, 1/3), ×6, 5 cm⁻¹, 0.93 km/s, 9.0 ps, 1.2%; branch 2 at q = (0, 0, 1/3), ×2, 7 cm⁻¹, 1.2 km/s, 10 ps, 1.1%; branch 3 at q = (1/11, 0, 1/3), ×6, 14 cm⁻¹, 1.8 km/s, 2.0 ps, 1.1%. The modes nearest Γ also stand for the longer waves that the mesh misses, so their shares, and those of the lowest frequencies, depend on the mesh. The four-phonon rates are sampled at random, so the lifetime and share of a mode that is scattered mostly that way can be far off.", "It would be 11% higher without four-phonon scattering, the same with one isotope of each element, and the same by relaxation times, which treat every collision as resisting the flow. Tunnelling between modes gives 75% of it, or 0.16 W/(m K), which is left out of the shares of the heat above. Our own correction for the longest sound waves, which phono3py's mesh samples poorly, gives 3% of the conductivity. In grains of 100 nm, whose walls scatter every phonon, it is 0.21 W/(m K), or 95% as much. That includes 0.16 W/(m K) of tunnelling, which was calculated again with the walls' scattering added to the modes' widths. Of the heat in those grains, tunnelling aside, half is carried below 18 cm⁻¹ and nine tenths below 92, and the lowest three branches carry 52%. With tunnelling, the conductivity within such a grain is 0.22 W/(m K) along a, 0.22 along b and 0.21 along c. Tunnelling isn't calculated again for the mean values without four-phonon scattering and with one isotope of each element, but is held at 0.16 W/(m K).", "By the fitted force constants, the lowest optical mode at Γ is 29 cm⁻¹, with 82% of its kinetic energy on I (74% on I2); and the lowest mode of the waves that double the cell, at q = (1/2, 0, 1/2), is 4 cm⁻¹, with 83% of its kinetic energy on I (49% on I2 and 34% on I1). Under 40 cm⁻¹ the fit can be off by tens of cm⁻¹, and can hide a weak instability. A mode can be low because its atoms are heavy, so these shares needn't show which atom is held most loosely.", "At 300 K its phonons are strongly damped. Heat then also shifts their frequencies, which is left out, and can change the value by a third or more.", "In its harmonic spectrum, by frozen waves, a mode at Γ or on the zone's boundary is too soft, beside the calculation's noise, to be sure of its frequency or that it's real."]}, "run_times": {"this_property": ["Drawing of randomly displaced supercells: 3 s on 4 vCPUs (AMD EPYC).", "r²SCAN+rVV10 single point, 122 runs: from 8 s (30 atoms, 2×2×2 k-mesh) to 47 s (50 atoms, 4 k-points) on 16 vCPUs, summing to 47 min.", "r²SCAN+rVV10 single point, 24 runs (30 atoms, 4 k-points): 33 to 58 s each on 4 vCPUs (Intel Xeon), summing to 18 min.", "r²SCAN DFPT permittivity and Born charges with their ground state (10 atoms, 4×4×4 k-mesh, 6×6×6 k-mesh for the density and further k-points of its own for the field's response): 3.1 min on 16 vCPUs (Intel Xeon).", "phono3py and FourPhonon, phonon Boltzmann transport with three-phonon scattering and randomly sampled four-phonon processes, after a fit of force constants to given forces (10 atoms, 1,089 three-phonon q-points): 4.2 min on 16 vCPUs (AMD EPYC).", "Together these used 16 vCPU-hours."]}}